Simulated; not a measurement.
{"formula": "HfTiAl6", "space_group": "P4/mmm", "property": "relaxed structure and formation energy", "method": {"name": "r²SCAN", "program": "dft", "known_error": "On alloys and other crystals with few anions or none in our tests, it missed measured formation enthalpies by 0.05 eV per atom and volumes by 1.5% on average. Its competing phases and elements may have used any of our builds. Put on one zero, their energies agreed within 0.13 meV per atom in nine of ten, but about one magnetic run in fifty ended in another state."}, "notes": ["A learned potential took the relaxation's first steps, and DFT finished it. No distortion of lower symmetry was looked for, except any that an order of spins or orbitals brings, so the crystal may be unstable against one.", "The values with spin–orbit coupling rest on a further run, with no atom moved. All the others leave it out.", "The hull is built from a list of measured and predicted phases of these elements, in the same method. Most of those were relaxed by a learned potential and then loosely by DFT, which in a few left the potential's cell as it was.", "In our tests the cohesive energies of 22 transition metals missed by 0.4 eV per atom on average, and a compound carries its elements' errors in proportion.", "The states at the Fermi level are averaged over about 0.1 eV.", "A label such as Al1 counts that element's sites, in the structure's order.", "The formation energy is relative to hcp Hf, ω-Ti (lower in r²SCAN than its usual form) and fcc Al.", "Our list of phases has no other structure of this formula, so none was compared."], "structure": {"cell": {"a": 4.011, "c": 8.012}, "sites": [["Hf", "1a", 0, 0, 0], ["Ti", "1b", 0, 0, 0.5], ["Al", "1c", 0.5, 0.5, 0], ["Al", "1d", 0.5, 0.5, 0.5], ["Al", "4i", 0, 0.5, 0.2567]], "relaxed_in": "r²SCAN", "before_relaxation": {"source": "a calculated one from the Alexandria database", "space_group": "P4/mmm", "cell": {"a": 4.037, "c": 8.059}, "sites": [["Hf", "1a", 0, 0, 0], ["Ti", "1b", 0, 0, 0.5], ["Al", "1c", 0.5, 0.5, 0], ["Al", "1d", 0.5, 0.5, 0.5], ["Al", "4i", 0, 0.5, 0.2569]]}}, "values": {"formation_energy_eV_per_atom": -0.405, "energy_above_hull_meV_per_atom": 34, "cohesive_energy_eV_per_atom": 4.48, "band_gap_eV": 0.0, "states_at_fermi_level_per_eV_per_atom": 0.47, "unenhanced_sommerfeld_coefficient_mJ_per_K2_per_mol_of_atoms": 1.1, "density_g_per_cm3": 5.0, "volume_Å3_per_atom": 16.11, "magnetic_order": "none", "formation_energy_with_spin_orbit_eV_per_atom": -0.405, "band_gap_with_spin_orbit_eV": 0.0, "states_at_fermi_level_with_spin_orbit_per_eV_per_atom": 0.47, "dimensions_of_bonding": 3, "is_polar": false, "nearest_neighbours_Å": {"Al–Al": 2.8, "Ti–Al": 2.8, "Hf–Al": 2.84}, "neighbours": {"Hf": "12 Al (4 at 2.84 and 8 at 2.87 Å) [cuboctahedron]", "Ti": "12 Al (8 at 2.80 and 4 at 2.84 Å) [cuboctahedron]", "Al1": "4 Hf at 2.84 Å and 8 Al at 2.87 Å [cuboctahedron]", "Al2": "8 Al at 2.80 Å and 4 Ti at 2.84 Å [cuboctahedron]", "Al3": "2 Ti at 2.80 Å, 8 Al (2 at 2.80, 4 at 2.84 and 2 at 2.87 Å) and 2 Hf at 2.87 Å [cuboctahedron]"}, "lowest_mixture_of_other_formulas": [{"formula": "HfAl3", "space_group": "I4/mmm", "share_of_atoms": 0.5, "formation_energy_eV_per_atom": -0.439, "structure_is_from": "the Materials Project"}, {"formula": "TiAl3", "space_group": "I4/mmm", "share_of_atoms": 0.5, "formation_energy_eV_per_atom": -0.44}], "energy_above_that_mixture_meV_per_atom": 34}, "notes_on_the_results": {"notes": ["The relaxed crystal is itself among the listed phases, one from Alexandria.", "No lower state came from starting with parallel or opposed spins."]}, "run_times": {"relaxation_and_ground_state": ["The learned potential PET-MAD, first guess at the structure, which DFT may not use (8 atoms): 13 s on 4 vCPUs (AMD EPYC).", "r²SCAN single point, 10 runs: from 6 s (8 atoms, 216 k-points, light settings) to 25 s (16 atoms, 144 k-points, spin-polarised, light settings) on 4 vCPUs (AMD EPYC), summing to 2.0 min.", "r²SCAN single point (16 atoms, 144 k-points, spin-polarised, light settings): 9 s on 16 vCPUs (AMD EPYC).", "r²SCAN relaxation (8 atoms, 294 k-points, 4 steps): 12 s on 4 vCPUs (AMD EPYC).", "r²SCAN single point with band energies (8 atoms, 384 k-points, bands at 160 k-points): 11 s on 4 vCPUs (AMD EPYC).", "r²SCAN single point with density of states (8 atoms, 144 k-points, 1,152-point k-mesh for the density of states): 13 s on 4 vCPUs (AMD EPYC).", "r²SCAN+SOC single point with density of states (8 atoms, 144 k-points, 1,152-point k-mesh for the density of states): 12 s on 16 vCPUs (AMD EPYC).", "Together these used 17 vCPU-minutes."]}}